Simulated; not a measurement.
{"formula": "FeTa4S8", "space_group": "P6_3/mmc", "property": "plasma frequency and Fermi velocity", "method": {"name": "r²SCAN", "program": "The DFT code and BoltzTraP2 26.3.1", "known_error": "In our tests on 28 metals, its plasma frequencies missed the measured ones by 13% in the median and were mostly too high, most of all in the magnets Fe and FeSn, at 1.7 and 2.6 times the measured."}, "notes": ["BoltzTraP2 interpolated the bands from 207 irreducible k-points. The sums over the Fermi surface are at 300 K, without spin–orbit coupling. The plasma frequency is Drude's, unscreened. All electrons are taken to have one mean free path λ, which isn't calculated. Correlations that make electrons heavier are left out.", "These are the figures of the magnetic order that is given, and can change much with that order.", "The remaining notes are on the crystal's structure and ground state.", "Without a U, r²SCAN can turn an insulating sulfide or selenide with moments into a metal, as r²SCAN did GaV₄S₈ in our tests, though most such metals had no gap in HSE06 either.", "r²SCAN can give a metal moments that are too large, or that the real one lacks, and can choose the wrong order."], "caution": "The crystal's structure or ground state is in some doubt; see the notes after the results.", "values": {"plasma_frequency_eV": 1.74, "rms_fermi_velocity_1e5_m_per_s": 2.4, "resistivity_times_mean_free_path_1e-16_ohm_m2": 41.1, "lowest_plasma_frequency_eV": 1.41, "highest_plasma_frequency_eV": 1.89, "resistivity_times_mean_free_path_along_best_axis_1e-16_ohm_m2": 34.8, "resistivity_times_mean_free_path_along_worst_axis_1e-16_ohm_m2": 64.4, "spin_polarisation_of_current_percent": 16}, "structure": {"cell": {"a": 6.66, "c": 12.291}, "sites": [["Fe", "2a", 0, 0, 0], ["Ta", "2b", 0, 0, 0.25], ["Ta", "6h", 0.4936, 0.9872, 0.25], ["S", "4f", "1/3", "2/3", 0.1201], ["S", "12k", 0.1675, 0.335, 0.6239]], "relaxed_in": "r²SCAN", "starting_structure": "a calculated one from the Materials Project"}, "ground_state": {"method": "r²SCAN", "program": "dft", "energy_above_hull_meV_per_atom": 0, "magnetic_order": "ferromagnetic"}, "notes_on_the_results": {"notes": ["The plasma frequency is 1.89 eV in the ab plane and 1.41 along c, with a root mean square of 1.74.", "The resistivity times λ is 34.8 × 10⁻¹⁶ Ω m² in the ab plane and 64.4 along c, with a harmonic mean of 41.1.", "The mean plasma frequency is 1.33 eV for the majority spin and 1.13 eV for the minority spin, which add in squares. In these sums the two spins have 0.20 and 0.16 states per eV and atom, with root-mean-square velocities of 2.45 and 2.34 × 10⁵ m/s. With one relaxation time, the current's spin polarisation is 16%, in favour of the majority spin.", "The remaining notes are on the crystal's structure and ground state.", "A distortion to a lower symmetry shifts atoms by up to 0.03 Å, which is averaged out in the structure that is given."]}, "run_times": {"this_property": ["r²SCAN single point with band energies, 5 runs (26 atoms, 180 k-points, spin-polarised): from 36 s (bands at 40 k-points) to 2.1 min (bands at 207 k-points) on 16 vCPUs (AMD EPYC), summing to 7.1 min.", "BoltzTraP2, band interpolation and Boltzmann transport, 3 runs (26 atoms, 15 bands): from 3 s (40 irreducible k-points) to 5 s (207 irreducible k-points) on 4 vCPUs, summing to 11 s.", "Together these used 1.9 vCPU-hours."]}}